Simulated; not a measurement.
{"formula": "TiW", "space_group": "P2_1/m", "property": "surface energy and work function", "of": {"face": "(0 1 1)", "termination": "Ti, with W at 0.83 Å beneath it as cut"}, "method": {"name": "r²SCAN on a slab", "program": "dft", "known_error": "In our r²SCAN tests on four faces of Fe and Ni, work functions were 0.25 to 1.0 eV too low, and Fe's mean surface energy matched measurement; other magnets' are untested."}, "notes": ["The slab was started in the crystal's magnetic order, and no other was tried at the face.", "The surface stress is rough: in our test on one face of a metal, it went from 0.8 to 1.9 N/m with the mesh and the thickness.", "The slab is bare and stoichiometric. A learned potential (PET-OMat) chose its cut and starting positions, from which r²SCAN relaxed it. A reconstruction may have been missed, and no other thickness was tried.", "The values leave out spin–orbit coupling."], "caution": "The crystal's structure or ground state is in some doubt; see the notes after the results.", "structure": {"cell": {"a": 2.747, "b": 4.503, "c": 5.299, "beta": 100.42}, "sites": [["Ti", "2e", 0.1435, 0.25, 0.3751], ["W", "2e", 0.6064, 0.25, 0.8809]], "relaxed_in": "r²SCAN", "starting_structure": "a calculated one from the Alexandria database", "slab": {"atoms": 16, "thickness_A": 13.6, "surface_cell": {"a": 2.75, "b": 6.95, "gamma": 82.1}}}, "values": {"surface_energy_J_per_m2": 2.83, "work_function_eV": 4.0, "tensile_surface_stress_averaged_over_directions_N_per_m": 2.6, "outer_atoms_move_out_from_slab_middle_A": {"Ti": -0.13}}, "ground_state": {"method": "r²SCAN", "program": "dft", "energy_above_hull_meV_per_atom": 48, "magnetic_order": "antiferromagnetic", "kind_of_order_is_decided_in_this_method": false}, "notes_on_the_results": {"notes": ["The cut breaks 42.3 Ti–W (2.76 to 3.18 Å), 10.6 Ti–Ti (2.80 to 3.12 Å) and 10.6 W–W (2.70 to 3.22 Å) bonds per nm², for the two new faces together.", "The remaining notes are on the crystal's structure and ground state.", "The magnetic order is undecided, since the lowest states are too close to rank with confidence. DFT often gives a metal weak moments that the real one lacks, so this one's may not be real."]}, "run_times": {"this_property": ["The learned potential PET-OMat, first guess at the structure, which DFT may not use (4 atoms): 8 s on 4 vCPUs (AMD EPYC).", "The learned potential PET-OMat, screening and relaxations of candidate slabs, 3 runs (at most 96 atoms): from 17 s (1 face) to 63 s (14 faces) on 16 vCPUs, summing to 98 s.", "r²SCAN relaxation in a fixed cell, 3 runs (spin-polarised, cell with vacuum, 5 steps): from 70 s (12 atoms, 112 k-points) to 3.7 min (16 atoms, 84 k-points) on 16 vCPUs (Intel Xeon), summing to 7.0 min.", "r²SCAN single point, 6 runs (spin-polarised): from 29 s (4 atoms, 3,300 k-points) to 2.8 min (16 atoms, 160 k-points, cell with vacuum) on 16 vCPUs, summing to 9.6 min.", "Together these used 4.9 vCPU-hours.", "These runs were for 3 cuts of its faces together."]}}